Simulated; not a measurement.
{"material": "amorphous Si₀.₇Y₀.₃O₁.₈₅ on InGaAs₂", "family": "amorphous insulators on silicon, germanium and other cubic channels", "design": {"channel": "InGaAs2", "host": "Si", "guest": "Y", "share": 0.3, "nitrogen": 0}, "what": "one periodic stack of amorphous Si₀.₇Y₀.₃O₁.₈₅ and InGaAs₂(001), with two interfaces", "formula": "Ga24In24Y16As40O110Si37", "method": "A stack is periodic, with two abrupt interfaces on InGaAs₂(001), and has no native oxide, interlayer, hydrogen or fixed charge. Both of the channel's faces end in Ga and In. The insulator has just enough extra anions to take the electrons of the faces' cut bonds. The channel is an unstrained, ordered cell of eight atoms, and not a random alloy. The insulator was melted and quenched between the faces by the learned potential PET-MAD, with every mass set to 25 u, under restraints that keep the channel whole, its back bonds free of anions, the anions apart and the film unpolarised. Then r²SCAN relaxed it for up to about eight steps at one k-point, with the channel's inner planes held, and lined up the two sides by the potentials at their atoms. The insulator's edges are medians over 6 cells of the glass alone, which PET-MAD quenched and r²SCAN relaxed. They are from PBE0 with 1/ε∞ of exact exchange, in one snapshot of PET-MAD's zero-point and 300 K vibrations. The channel's edges are HSE06's at r²SCAN's lattice, with the valence edge raised as spin–orbit coupling raises r²SCAN's. The code is our DFT code, but for the channel's lattice and spin–orbit shift and the glass's ε∞, which are VASP's.", "check_against_measurements": {"summary": "This method failed its check, against internal photoemission from one group on 12 channels and photoemission from seven groups on silicon. Between channels, a change in the insulator's conduction edge over the channel's valence edge was 0.68 eV off (root mean square), where 0.5 was allowed and predicting no change gives 0.70. A change of insulator was 0.69 eV off for electrons, against 0.64, and 0.87 for holes, against 0.92. Without silica, both were about twice as far off as predicting no change. Against internal photoemission, the conduction edges of insulators other than silica lay 0.5 eV too low on silicon, on average, and 0.5 eV too high on germanium. Barriers for holes were 0.7 eV too high on average, and Al₂O₃'s and HfO₂'s on silicon 0.9 to 2.3 eV too high. Nine of the alloy channels weren't compared, SiGe among them. The channel's gap, which the barrier for electrons subtracts, is unchecked, as are the density, the permittivity and the bonds.", "properties": {}}, "caveats": ["The potential feels no long-range field, and it sets where the ions near the interface end up, and so the interface's dipole. Melting eight pairs again in r²SCAN moved their mean barriers by up to 0.7 eV, and the standard errors leave that out.", "A stack has a gap if r²SCAN gives it over 0.3 eV at its one k-point. The others are averaged in, and the mean is unsound if they are the majority.", "By our own rule, a cell is partly crystallised if its cations' strongest Bragg peak is over half a perfect crystal's. Glassy ones have 0.15 to 0.4 of it, and some lie between.", "The hybrid's gaps of these glasses can miss those of real films by about 2 eV either way. Silica's is 9.9 eV against a measured 8.9 (Afanas'ev and Stesmans, 2000)."], "this_stack": {"electron_barrier_ev": 3.844, "hole_barrier_ev": 3.447, "r2scan_gap_at_one_k_point_ev": 1.352}, "mean_of_all_stacks": {"electron_barrier_ev": 3.739, "hole_barrier_ev": 3.553, "percent_with_a_gap": 100.0}, "partly_crystallised": false, "strongest_bragg_peak_of_the_cations": 0.258, "mean_atom_of_the_channel_faces": {"bonds_to_insulator_anions": 2.125, "bonds_to_insulator_cations": 0.125, "bonds_along_the_face": 0.0, "share_with_under_four_bonds": 0.0}, "largest_force_left_ev_angstrom": 0.086, "quench_ps": 13.8, "structure_from_learned_potential": {"lattice_angstrom": [[11.782, 0.0, 0.0], [0.0, 11.782, 0.0], [0.0, 0.0, 33.316]], "sites_fractional": [["Ga", 0.0358, 0.0423, 0.4336], ["In", 0.242, 0.2822, 0.4455], ["Ga", 0.0373, 0.5384, 0.4377], ["In", 0.2461, 0.7446, 0.4383], ["Ga", 0.4688, 0.0047, 0.4391], ["In", 0.7542, 0.2422, 0.4342], ["Ga", 0.5097, 0.5014, 0.4349], ["In", 0.7583, 0.8021, 0.4557], ["As", 0.1108, 0.3853, 0.395], ["As", 0.3797, 0.1509, 0.3973], ["As", 0.1138, 0.8768, 0.3964], ["As", 0.3945, 0.6342, 0.3957], ["As", 0.6154, 0.3681, 0.3936], ["As", 0.8948, 0.1304, 0.3899], ["As", 0.6111, 0.8861, 0.4029], ["As", 0.8847, 0.6524, 0.4053], ["Ga", 0.005, 0.2567, 0.3496], ["In", 0.2548, 0.0071, 0.3548], ["Ga", 0.9973, 0.7536, 0.3537], ["In", 0.2563, 0.5054, 0.3535], ["Ga", 0.5001, 0.2518, 0.3509], ["In", 0.7496, 0.9993, 0.3533], ["Ga", 0.5066, 0.7554, 0.3528], ["In", 0.7585, 0.5077, 0.358], ["As", 0.1151, 0.125, 0.3094], ["As", 0.385, 0.375, 0.3094], ["As", 0.1151, 0.625, 0.3094], ["As", 0.385, 0.875, 0.3094], ["As", 0.6151, 0.125, 0.3094], ["As", 0.885, 0.375, 0.3094], ["As", 0.6151, 0.625, 0.3094], ["As", 0.885, 0.875, 0.3094], ["Ga", 0.0, 0.0, 0.2652], ["In", 0.25, 0.25, 0.2652], ["Ga", 0.0, 0.5, 0.2652], ["In", 0.25, 0.75, 0.2652], ["Ga", 0.5, 0.0, 0.2652], ["In", 0.75, 0.25, 0.2652], ["Ga", 0.5, 0.5, 0.2652], ["In", 0.75, 0.75, 0.2652], ["As", 0.1151, 0.375, 0.221], ["As", 0.385, 0.125, 0.221], ["As", 0.1151, 0.875, 0.221], ["As", 0.385, 0.625, 0.221], ["As", 0.6151, 0.375, 0.221], ["As", 0.885, 0.125, 0.221], ["As", 0.6151, 0.875, 0.221], ["As", 0.885, 0.625, 0.221], ["Ga", 0.0, 0.25, 0.1768], ["In", 0.25, 0.0, 0.1768], ["Ga", 0.0, 0.75, 0.1768], ["In", 0.25, 0.5, 0.1768], ["Ga", 0.5, 0.25, 0.1768], ["In", 0.75, 0.0, 0.1768], ["Ga", 0.5, 0.75, 0.1768], ["In", 0.75, 0.5, 0.1768], ["As", 0.1151, 0.125, 0.1326], ["As", 0.385, 0.375, 0.1326], ["As", 0.1151, 0.625, 0.1326], ["As", 0.385, 0.875, 0.1326], ["As", 0.6151, 0.125, 0.1326], ["As", 0.885, 0.375, 0.1326], ["As", 0.6151, 0.625, 0.1326], ["As", 0.885, 0.875, 0.1326], ["Ga", 0.0085, 0.9865, 0.0889], ["In", 0.2514, 0.2504, 0.0887], ["Ga", 0.002, 0.4976, 0.0897], ["In", 0.2506, 0.7526, 0.0879], ["Ga", 0.4997, 0.0056, 0.089], ["In", 0.7519, 0.2458, 0.086], ["Ga", 0.4947, 0.5017, 0.0883], ["In", 0.7531, 0.7514, 0.0864], ["As", 0.1205, 0.3824, 0.0442], ["As", 0.399, 0.142, 0.0459], ["As", 0.1227, 0.8722, 0.0386], ["As", 0.3755, 0.6205, 0.0449], ["As", 0.6056, 0.3745, 0.0429], ["As", 0.9061, 0.118, 0.0461], ["As", 0.619, 0.8875, 0.0437], ["As", 0.9, 0.6228, 0.0447], ["Ga", 0.0379, 0.2337, 0.0021], ["In", 0.2548, 0.0297, 0.0054], ["Ga", 0.0331, 0.7128, 0.9945], ["In", 0.2373, 0.5027, 0.9914], ["Ga", 0.4541, 0.3171, 0.9933], ["In", 0.7648, 0.0111, 0.0001], ["Ga", 0.5118, 0.7357, 0.0082], ["In", 0.7612, 0.4903, 0.0078], ["Si", 0.6126, 0.1092, 0.5853], ["O", 0.9079, 0.919, 0.6096], ["Y", 0.6583, 0.7995, 0.6659], ["Y", 0.2043, 0.0427, 0.7099], ["O", 0.7279, 0.4442, 0.8686], ["Si", 0.8397, 0.8179, 0.9317], ["O", 0.4011, 0.4657, 0.5469], ["O", 0.6066, 0.1367, 0.633], ["Y", 0.767, 0.8523, 0.5602], ["O", 0.6086, 0.3887, 0.8109], ["O", 0.5459, 0.6125, 0.9129], ["Si", 0.5881, 0.2698, 0.7324], ["O", 0.4982, 0.5259, 0.6183], ["O", 0.873, 0.1197, 0.5476], ["Si", 0.1618, 0.2463, 0.7807], ["O", 0.6281, 0.9652, 0.8462], ["Si", 0.6984, 0.1295, 0.6685], ["Si", 0.8447, 0.2542, 0.9566], ["O", 0.5146, 0.062, 0.4871], ["O", 0.6964, 0.7382, 0.5111], ["O", 0.1027, 0.2161, 0.629], ["O", 0.9936, 0.472, 0.488], ["O", 0.9188, 0.5405, 0.9042], ["O", 0.6806, 0.0042, 0.6905], ["Si", 0.2431, 0.0067, 0.482], ["O", 0.8331, 0.3963, 0.4439], ["O", 0.9228, 0.4309, 0.6522], ["Si", 0.3196, 0.7316, 0.5704], ["O", 0.4087, 0.4231, 0.4654], ["O", 0.7419, 0.1606, 0.957], ["Si", 0.3558, 0.8181, 0.6539], ["O", 0.2292, 0.6281, 0.5775], ["Y", 0.97, 0.0967, 0.619], ["Si", 0.6544, 0.6326, 0.9395], ["O", 0.3163, 0.8408, 0.8998], ["O", 0.2475, 0.8159, 0.8292], ["O", 0.3085, 0.0747, 0.5172], ["O", 0.5787, 0.6875, 0.7081], ["O", 0.6733, 0.2136, 0.8594], ["O", 0.9303, 0.2504, 0.8255], ["O", 0.701, 0.725, 0.6046], ["O", 0.9131, 0.4755, 0.8104], ["Y", 0.5286, 0.7555, 0.7669], ["O", 0.3286, 0.6814, 0.6662], ["Si", 0.0164, 0.7362, 0.8025], ["O", 0.8356, 0.6686, 0.6606], ["Si", 0.7477, 0.9525, 0.7312], ["O", 0.3862, 0.2402, 0.9519], ["Y", 0.9631, 0.739, 0.7007], ["O", 0.4342, 0.2591, 0.5154], ["O", 0.3131, 0.8209, 0.6066], ["O", 0.4441, 0.6803, 0.5627], ["Y", 0.4169, 0.4891, 0.9085], ["O", 0.0585, 0.7634, 0.6433], ["Si", 0.9957, 0.3697, 0.8204], ["Si", 0.6675, 0.6022, 0.5072], ["Si", 0.9879, 0.4543, 0.6938], ["O", 0.8146, 0.8473, 0.7112], ["Si", 0.6105, 0.486, 0.7773], ["O", 0.1799, 0.101, 0.4526], ["O", 0.8116, 0.5205, 0.5963], ["O", 0.412, 0.4605, 0.9749], ["O", 0.5199, 0.3655, 0.8832], ["Y", 0.4666, 0.5573, 0.6817], ["O", 0.9184, 0.7861, 0.9688], ["O", 0.1715, 0.594, 0.4587], ["O", 0.9704, 0.194, 0.9518], ["O", 0.439, 0.7938, 0.9649], ["Si", 0.8602, 0.4357, 0.4885], ["Si", 0.8677, 0.5382, 0.7713], ["Si", 0.9416, 0.9332, 0.858], ["O", 0.06, 0.334, 0.6968], ["Y", 0.1771, 0.5967, 0.64], ["Y", 0.0305, 0.2, 0.8803], ["O", 0.5183, 0.5823, 0.7831], ["O", 0.0883, 0.8661, 0.5718], ["O", 0.0585, 0.6605, 0.8385], ["O", 0.063, 0.39, 0.8627], ["O", 0.7486, 0.1364, 0.4824], ["Si", 0.9186, 0.4329, 0.6035], ["O", 0.1385, 0.9274, 0.4972], ["O", 0.335, 0.9955, 0.9537], ["O", 0.0986, 0.1582, 0.7505], ["O", 0.917, 0.839, 0.8924], ["Si", 0.2405, 0.831, 0.7792], ["O", 0.4112, 0.0152, 0.8412], ["O", 0.5125, 0.9389, 0.9081], ["Si", 0.3423, 0.3058, 0.7186], ["O", 0.4893, 0.842, 0.6544], ["O", 0.2186, 0.3888, 0.9362], ["O", 0.2726, 0.7933, 0.5298], ["O", 0.6814, 0.2368, 0.698], ["O", 0.8996, 0.4637, 0.7312], ["O", 0.7331, 0.5532, 0.7732], ["Si", 0.3346, 0.7544, 0.8618], ["Y", 0.234, 0.0291, 0.844], ["O", 0.2577, 0.234, 0.6863], ["O", 0.8398, 0.0284, 0.859], ["O", 0.7924, 0.5464, 0.5033], ["O", 0.6195, 0.1957, 0.7704], ["O", 0.6809, 0.2189, 0.5659], ["O", 0.3316, 0.9259, 0.4563], ["Si", 0.1348, 0.8206, 0.5284], ["O", 0.8831, 0.3, 0.592], ["Si", 0.8124, 0.46, 0.9057], ["O", 0.2865, 0.2738, 0.7619], ["Si", 0.3738, 0.381, 0.5101], ["Si", 0.1582, 0.3028, 0.6597], ["O", 0.0295, 0.4816, 0.5819], ["O", 0.1713, 0.1897, 0.8243], ["O", 0.6335, 0.6522, 0.9874], ["Si", 0.9977, 0.8159, 0.6041], ["O", 0.8265, 0.0529, 0.7502], ["Si", 0.6314, 0.3477, 0.8566], ["O", 0.8305, 0.3335, 0.5191], ["O", 0.4871, 0.1033, 0.5659], ["O", 0.5939, 0.4106, 0.7354], ["Si", 0.4392, 0.1229, 0.5211], ["Si", 0.8138, 0.649, 0.6132], ["O", 0.3547, 0.4361, 0.7085], ["Si", 0.8107, 0.2451, 0.5547], ["O", 0.4648, 0.7948, 0.8447], ["O", 0.2363, 0.3659, 0.5044], ["O", 0.9118, 0.7172, 0.5852], ["O", 0.955, 0.8559, 0.8165], ["O", 0.929, 0.6659, 0.7695], ["O", 0.307, 0.6253, 0.8742], ["O", 0.8436, 0.3266, 0.9151], ["O", 0.8207, 0.9276, 0.501], ["O", 0.6766, 0.9914, 0.5795], ["O", 0.065, 0.7127, 0.5156], ["O", 0.7312, 0.5103, 0.9434], ["Si", 0.5014, 0.9281, 0.8579], ["O", 0.2016, 0.42, 0.6427], ["O", 0.4624, 0.2387, 0.7154], ["Y", 0.944, 0.1662, 0.717], ["O", 0.6001, 0.5907, 0.4656], ["O", 0.7738, 0.9375, 0.9426], ["O", 0.0875, 0.3632, 0.7834], ["O", 0.2072, 0.1791, 0.9027], ["O", 0.2797, 0.9066, 0.6789], ["O", 0.3508, 0.778, 0.7595], ["O", 0.8537, 0.3364, 0.9948], ["O", 0.2248, 0.9667, 0.7734], ["O", 0.8322, 0.141, 0.6577], ["O", 0.7404, 0.727, 0.9213], ["Si", 0.4004, 0.8914, 0.9352], ["Si", 0.8512, 0.064, 0.5005], ["Y", 0.6876, 0.0608, 0.901], ["O", 0.607, 0.5455, 0.5456], ["Y", 0.0925, 0.5578, 0.8912], ["Y", 0.7177, 0.0897, 0.806], ["O", 0.1838, 0.1915, 0.9817], ["O", 0.1236, 0.62, 0.9625], ["O", 0.0555, 0.0069, 0.8662], ["O", 0.0563, 0.5723, 0.6925], ["Si", 0.4895, 0.5508, 0.5714], ["O", 0.1142, 0.7715, 0.768], ["Si", 0.2507, 0.2499, 0.9412], ["O", 0.0362, 0.0474, 0.6821], ["O", 0.9718, 0.0812, 0.4804], ["O", 0.6553, 0.9142, 0.764], ["Y", 0.1294, 0.5388, 0.5279]]}, "structure_after_r2scan": {"lattice_angstrom": [[11.782, 0.0, 0.0], [0.0, 11.782, 0.0], [0.0, 0.0, 33.316]], "sites_fractional": [["Ga", 0.0302, 0.0286, 0.4333], ["In", 0.2344, 0.2643, 0.4458], ["Ga", 0.0334, 0.5317, 0.4382], ["In", 0.2432, 0.7356, 0.4395], ["Ga", 0.463, 0.99, 0.4404], ["In", 0.7503, 0.2309, 0.4349], ["Ga", 0.5054, 0.4938, 0.4352], ["In", 0.7508, 0.7864, 0.4581], ["As", 0.1097, 0.3783, 0.3958], ["As", 0.3771, 0.1411, 0.3988], ["As", 0.1125, 0.8677, 0.3962], ["As", 0.3929, 0.6299, 0.3963], ["As", 0.6112, 0.3597, 0.3945], ["As", 0.8954, 0.1266, 0.39], ["As", 0.6087, 0.8767, 0.4039], ["As", 0.8808, 0.6474, 0.4059], ["Ga", 0.0034, 0.2552, 0.3497], ["In", 0.2511, 0.0022, 0.355], ["Ga", 0.9932, 0.7492, 0.3536], ["In", 0.2536, 0.5014, 0.3542], ["Ga", 0.495, 0.2464, 0.3513], ["In", 0.7463, 0.9956, 0.3544], ["Ga", 0.5046, 0.7526, 0.3531], ["In", 0.7543, 0.5022, 0.3592], ["As", 0.1151, 0.125, 0.3094], ["As", 0.385, 0.375, 0.3094], ["As", 0.1151, 0.625, 0.3094], ["As", 0.385, 0.875, 0.3094], ["As", 0.6151, 0.125, 0.3094], ["As", 0.885, 0.375, 0.3094], ["As", 0.6151, 0.625, 0.3094], ["As", 0.885, 0.875, 0.3094], ["Ga", 0.0, 0.0, 0.2652], ["In", 0.25, 0.25, 0.2652], ["Ga", 0.0, 0.5, 0.2652], ["In", 0.25, 0.75, 0.2652], ["Ga", 0.5, 0.0, 0.2652], ["In", 0.75, 0.25, 0.2652], ["Ga", 0.5, 0.5, 0.2652], ["In", 0.75, 0.75, 0.2652], ["As", 0.1151, 0.375, 0.221], ["As", 0.385, 0.125, 0.221], ["As", 0.1151, 0.875, 0.221], ["As", 0.385, 0.625, 0.221], ["As", 0.6151, 0.375, 0.221], ["As", 0.885, 0.125, 0.221], ["As", 0.6151, 0.875, 0.221], ["As", 0.885, 0.625, 0.221], ["Ga", 0.0, 0.25, 0.1768], ["In", 0.25, 0.0, 0.1768], ["Ga", 0.0, 0.75, 0.1768], ["In", 0.25, 0.5, 0.1768], ["Ga", 0.5, 0.25, 0.1768], ["In", 0.75, 0.0, 0.1768], ["Ga", 0.5, 0.75, 0.1768], ["In", 0.75, 0.5, 0.1768], ["As", 0.1151, 0.125, 0.1326], ["As", 0.385, 0.375, 0.1326], ["As", 0.1151, 0.625, 0.1326], ["As", 0.385, 0.875, 0.1326], ["As", 0.6151, 0.125, 0.1326], ["As", 0.885, 0.375, 0.1326], ["As", 0.6151, 0.625, 0.1326], ["As", 0.885, 0.875, 0.1326], ["Ga", 0.0104, 0.9843, 0.0887], ["In", 0.25, 0.2511, 0.0885], ["Ga", 0.0026, 0.4966, 0.0906], ["In", 0.2488, 0.7545, 0.0875], ["Ga", 0.4999, 0.0048, 0.0891], ["In", 0.7509, 0.2451, 0.0865], ["Ga", 0.4962, 0.4994, 0.0877], ["In", 0.7523, 0.7499, 0.087], ["As", 0.1133, 0.3781, 0.045], ["As", 0.3907, 0.1354, 0.0438], ["As", 0.1181, 0.8694, 0.037], ["As", 0.3721, 0.619, 0.0456], ["As", 0.5987, 0.3632, 0.0428], ["As", 0.9004, 0.1114, 0.0474], ["As", 0.6158, 0.8836, 0.0447], ["As", 0.8955, 0.6171, 0.0461], ["Ga", 0.0198, 0.2316, 0.0029], ["In", 0.2436, 0.0284, 0.0007], ["Ga", 0.0244, 0.7049, 0.9953], ["In", 0.2295, 0.5035, 0.9944], ["Ga", 0.4351, 0.2999, 0.995], ["In", 0.7636, 0.9986, 0.0011], ["Ga", 0.5061, 0.7354, 0.0093], ["In", 0.7608, 0.4764, 0.0112], ["Si", 0.6035, 0.1002, 0.584], ["O", 0.899, 0.9041, 0.609], ["Y", 0.6434, 0.7621, 0.6745], ["Y", 0.192, 0.0134, 0.7092], ["O", 0.7133, 0.437, 0.8723], ["Si", 0.8254, 0.7991, 0.9344], ["O", 0.3966, 0.4374, 0.5482], ["O", 0.6001, 0.1195, 0.6321], ["Y", 0.7517, 0.8362, 0.5634], ["O", 0.6131, 0.3586, 0.8132], ["O", 0.5296, 0.5962, 0.9189], ["Si", 0.5735, 0.2384, 0.7354], ["O", 0.4919, 0.5006, 0.6178], ["O", 0.8651, 0.1048, 0.5472], ["Si", 0.1403, 0.2142, 0.7822], ["O", 0.6222, 0.961, 0.843], ["Si", 0.6871, 0.1101, 0.6688], ["Si", 0.8336, 0.2362, 0.957], ["O", 0.5057, 0.0387, 0.4899], ["O", 0.6891, 0.7214, 0.5138], ["O", 0.0939, 0.1952, 0.6303], ["O", 0.9894, 0.4575, 0.4873], ["O", 0.9091, 0.5215, 0.9091], ["O", 0.672, 0.9862, 0.6907], ["Si", 0.2341, 0.989, 0.4837], ["O", 0.8245, 0.3876, 0.4438], ["O", 0.9123, 0.4066, 0.6538], ["Si", 0.3131, 0.7077, 0.5714], ["O", 0.4031, 0.4198, 0.4662], ["O", 0.7303, 0.144, 0.9593], ["Si", 0.3427, 0.7859, 0.6559], ["O", 0.2231, 0.6041, 0.5785], ["Y", 0.9589, 0.0811, 0.619], ["Si", 0.641, 0.6172, 0.9438], ["O", 0.3126, 0.8207, 0.899], ["O", 0.2408, 0.7864, 0.8288], ["O", 0.2988, 0.0532, 0.5198], ["O", 0.5597, 0.637, 0.7096], ["O", 0.6687, 0.2019, 0.8662], ["O", 0.8982, 0.2171, 0.8229], ["O", 0.6892, 0.7082, 0.6093], ["O", 0.8872, 0.4437, 0.8112], ["Y", 0.5111, 0.715, 0.7673], ["O", 0.3098, 0.6493, 0.665], ["Si", 0.0018, 0.704, 0.8049], ["O", 0.8245, 0.6424, 0.6639], ["Si", 0.7349, 0.926, 0.7307], ["O", 0.3671, 0.2389, 0.9496], ["Y", 0.9549, 0.715, 0.7029], ["O", 0.4173, 0.2385, 0.5084], ["O", 0.3124, 0.7971, 0.6075], ["O", 0.4359, 0.6547, 0.5619], ["Y", 0.4032, 0.4703, 0.9115], ["O", 0.0447, 0.7434, 0.6451], ["Si", 0.9675, 0.3368, 0.821], ["Si", 0.6635, 0.5855, 0.5084], ["Si", 0.9758, 0.4286, 0.6958], ["O", 0.8179, 0.8339, 0.7093], ["Si", 0.5963, 0.4556, 0.7797], ["O", 0.1728, 0.0862, 0.4551], ["O", 0.8013, 0.5025, 0.5985], ["O", 0.3973, 0.4458, 0.9794], ["O", 0.5078, 0.3513, 0.8847], ["Y", 0.4446, 0.5216, 0.6802], ["O", 0.9021, 0.7753, 0.9728], ["O", 0.1664, 0.5872, 0.4602], ["O", 0.9569, 0.1735, 0.951], ["O", 0.4374, 0.802, 0.9667], ["Si", 0.8558, 0.4229, 0.4883], ["Si", 0.8486, 0.5115, 0.7721], ["Si", 0.9344, 0.9038, 0.8609], ["O", 0.0479, 0.308, 0.6988], ["Y", 0.1547, 0.5681, 0.6384], ["Y", 0.0161, 0.1631, 0.8814], ["O", 0.5019, 0.5466, 0.7895], ["O", 0.0815, 0.8442, 0.5741], ["O", 0.0461, 0.6259, 0.84], ["O", 0.0305, 0.3542, 0.8638], ["O", 0.7409, 0.118, 0.4814], ["Si", 0.9089, 0.416, 0.6054], ["O", 0.1317, 0.9063, 0.4986], ["O", 0.3179, 0.9888, 0.948], ["O", 0.0835, 0.1246, 0.7512], ["O", 0.9053, 0.8122, 0.8954], ["Si", 0.2264, 0.7942, 0.7786], ["O", 0.3978, 0.9948, 0.8374], ["O", 0.5028, 0.93, 0.9046], ["Si", 0.3277, 0.2742, 0.7231], ["O", 0.4755, 0.8086, 0.6614], ["O", 0.2035, 0.3901, 0.9338], ["O", 0.2633, 0.7703, 0.5313], ["O", 0.662, 0.2146, 0.6987], ["O", 0.8852, 0.4381, 0.7325], ["O", 0.7144, 0.529, 0.7723], ["Si", 0.3332, 0.7333, 0.8617], ["Y", 0.2207, 0.992, 0.8391], ["O", 0.2447, 0.206, 0.6893], ["O", 0.8394, 0.0068, 0.8632], ["O", 0.7898, 0.5318, 0.5054], ["O", 0.6163, 0.1657, 0.7722], ["O", 0.6744, 0.2088, 0.5651], ["O", 0.3238, 0.9109, 0.4573], ["Si", 0.1259, 0.8002, 0.5303], ["O", 0.8769, 0.2845, 0.5914], ["Si", 0.7985, 0.4463, 0.9094], ["O", 0.266, 0.2456, 0.7657], ["Si", 0.3655, 0.3659, 0.5086], ["Si", 0.1481, 0.2785, 0.6624], ["O", 0.0226, 0.4688, 0.586], ["O", 0.1451, 0.154, 0.8254], ["O", 0.6251, 0.6443, 0.9912], ["Si", 0.9864, 0.7982, 0.6057], ["O", 0.8085, 0.0233, 0.754], ["Si", 0.6232, 0.3339, 0.8608], ["O", 0.8283, 0.3166, 0.5176], ["O", 0.4756, 0.1034, 0.5666], ["O", 0.5749, 0.3781, 0.7392], ["Si", 0.4277, 0.1064, 0.5213], ["Si", 0.8016, 0.6306, 0.6163], ["O", 0.3428, 0.4033, 0.7128], ["Si", 0.805, 0.2308, 0.5538], ["O", 0.461, 0.7795, 0.8432], ["O", 0.2272, 0.3544, 0.5035], ["O", 0.8986, 0.6994, 0.5883], ["O", 0.9448, 0.8254, 0.8196], ["O", 0.9117, 0.6379, 0.7722], ["O", 0.3075, 0.6048, 0.8743], ["O", 0.823, 0.312, 0.9172], ["O", 0.8097, 0.9097, 0.5038], ["O", 0.663, 0.9818, 0.5755], ["O", 0.0531, 0.6933, 0.5183], ["O", 0.7191, 0.4958, 0.9476], ["Si", 0.4963, 0.9168, 0.8537], ["O", 0.1951, 0.3958, 0.6464], ["O", 0.4453, 0.2025, 0.7219], ["Y", 0.9291, 0.1329, 0.7178], ["O", 0.6011, 0.5786, 0.4656], ["O", 0.7602, 0.92, 0.9438], ["O", 0.0617, 0.3279, 0.785], ["O", 0.1834, 0.1766, 0.9043], ["O", 0.2621, 0.8725, 0.6802], ["O", 0.3324, 0.7372, 0.7581], ["O", 0.8561, 0.3207, 0.9948], ["O", 0.2107, 0.9304, 0.7721], ["O", 0.8218, 0.1251, 0.659], ["O", 0.7271, 0.7082, 0.9235], ["Si", 0.3917, 0.8848, 0.9329], ["Si", 0.8416, 0.045, 0.5008], ["Y", 0.6742, 0.0402, 0.9025], ["O", 0.6008, 0.5235, 0.5452], ["Y", 0.0808, 0.523, 0.8935], ["Y", 0.7379, 0.1047, 0.8121], ["O", 0.1693, 0.1957, 0.9824], ["O", 0.1136, 0.6119, 0.9634], ["O", 0.0521, 0.9712, 0.8689], ["O", 0.0451, 0.546, 0.6946], ["Si", 0.4835, 0.5264, 0.5711], ["O", 0.0982, 0.7379, 0.7698], ["Si", 0.2314, 0.2505, 0.9406], ["O", 0.0246, 0.0228, 0.6816], ["O", 0.9625, 0.057, 0.4803], ["O", 0.6352, 0.8523, 0.7507], ["Y", 0.1218, 0.5215, 0.5284]]}, "definitions": "The barrier for holes is the channel's valence edge less the insulator's, and that for electrons is the insulator's conduction edge less the channel's. By our own rule, the glass's valence edge passes over one filled level for every 20 anions, which in oxides usually puts it 0.2 to 0.7 eV under the highest, and with nitrogen can put it further. Its conduction edge passes over up to as many empty levels that are spread over fewer than ten atoms.", "run_times": ["r²SCAN and HSE06 on the channel's crystal in our DFT code (8 atoms): 279 s on 16 vCPUs (AMD EPYC).", "melt, quench and vibrations of the glass with PET-MAD, 6 runs (114 atoms): 1,018 to 1,078 s each on 4 vCPUs (Intel Xeon).", "r²SCAN relaxation of the glass in our DFT code, 6 runs (114 atoms): 362 to 572 s each on 16 vCPUs (AMD EPYC, Intel Xeon).", "levels of the glass in our DFT code, once with HSE06 and twice with dielectric-dependent PBE0, 6 runs (114 atoms): 192 to 746 s each on 16 vCPUs (AMD EPYC, Intel Xeon).", "melt and quench of the insulator on the channel with PET-MAD, 10 runs (251 atoms): 561 to 1,678 s each on 16 vCPUs (AMD EPYC, Intel Xeon).", "r²SCAN relaxation of the stack in our DFT code, 10 runs (251 atoms): 242 to 694 s each on 16 vCPUs (AMD EPYC, Intel Xeon)."]}